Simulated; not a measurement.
{"formula": "SrHfN2", "space_group": "R-3m", "property": "shifts of the vibrations at Γ with pressure", "method": {"name": "harmonic modes at Γ, from force constants by perturbation theory in r²SCAN, in cells with 2% less and more volume, with the shape and atoms relaxed", "program": "The DFT code, with our own scripts for the modes and their slopes", "known_error": "In our tests on 14 insulators without moments, half of 62 measured slopes, all under 10 cm⁻¹ per GPa, were met within 0.4, and nine in ten within 1.1."}, "notes": ["A Grüneisen parameter is −d ln ν/d ln V, and a slope is that times the frequency over the bulk modulus, both at zero pressure and 0 K.", "In our tests, two codes' Grüneisen parameters differed by up to 0.15 for lines above 170 cm⁻¹, and mostly by up to 0.4 for those from 90 to 150, and none under 90 was compared. For a line near 90 cm⁻¹ that pressure softens fast, they were −5.9 and −4.4.", "Polar modes are taken at their transverse frequencies.", "The values leave out spin–orbit coupling.", "The remaining notes are on the crystal's structure and ground state.", "A real form can lie above another if it is made at high pressure or temperature. DFT can also misrank two forms, as r²SCAN puts rutile above anatase, and hcp Co above bcc."], "caution": "The crystal's structure or ground state is in some doubt; see the notes after the results.", "values": {"highest_mode_slope_cm-1_per_GPa": 4.2, "highest_mode_gruneisen_parameter": 1.14, "least_gruneisen_parameter_of_modes_from_50_cm-1": 1.13, "modes": [{"frequency_cm-1": 85, "symmetry": "Eu", "allowed_in": "infrared", "gruneisen_parameter": 7.5, "slope_cm-1_per_GPa": 3.8, "kinetic_energy_and_motion": "Sr 46%, Hf 39%"}, {"frequency_cm-1": 178, "symmetry": "Eu", "allowed_in": "infrared", "gruneisen_parameter": 4.04, "slope_cm-1_per_GPa": 4.3, "kinetic_energy_and_motion": "N 76%, Sr 24%"}, {"frequency_cm-1": 200, "symmetry": "A2u", "allowed_in": "infrared", "gruneisen_parameter": 3.24, "slope_cm-1_per_GPa": 3.9, "kinetic_energy_and_motion": "Sr 60%, N 29%"}, {"frequency_cm-1": 336, "symmetry": "A2u", "allowed_in": "infrared", "gruneisen_parameter": 1.13, "slope_cm-1_per_GPa": 2.3, "kinetic_energy_and_motion": "N 61%, Hf 29%"}, {"frequency_cm-1": 437, "symmetry": "Eg", "allowed_in": "Raman", "gruneisen_parameter": 1.5, "slope_cm-1_per_GPa": 3.9, "kinetic_energy_and_motion": "N 100%; stretches Hf–N"}, {"frequency_cm-1": 615, "symmetry": "A1g", "allowed_in": "Raman", "gruneisen_parameter": 1.14, "slope_cm-1_per_GPa": 4.2, "kinetic_energy_and_motion": "N 100%"}], "bulk_modulus_GPa": 168, "percent_change_of_axes_for_1_percent_of_volume": {"a": 0.34, "c": 0.31}}, "structure": {"cell": {"a": 3.341, "c": 17.712}, "sites": [["Sr", "3a", 0, 0, 0], ["Hf", "3b", 0, 0, 0.5], ["N", "6c", 0, 0, 0.2328]], "relaxed_in": "r²SCAN", "starting_structure": "a calculated one from the Materials Project"}, "ground_state": {"method": "r²SCAN", "program": "dft", "energy_above_hull_meV_per_atom": 17, "magnetic_order": "none"}, "notes_on_the_results": {"notes": ["A separate calculation of its harmonic spectrum, by frozen waves, found no imaginary mode at its own wavevectors.", "The remaining notes are on the crystal's structure and ground state.", "The crystal lies 17 meV per atom above another structure of this formula, one from the Materials Project in space group P4/nmm.", "At its size, the gap in r²SCAN is typically 20 to 40% too narrow, by our tests, and can be under half the real one."]}, "run_times": {"this_property": ["r²SCAN relaxation in a fixed cell, 5 runs (4 atoms, 864 k-points): from 8 s (1 step) to 13 s (3 steps) on 4 vCPUs (AMD EPYC), summing to 52 s.", "r²SCAN DFPT Γ-point phonons with their ground state, 3 runs (4 atoms, 400 k-points): 18 to 30 s each on 4 vCPUs (AMD EPYC), summing to 68 s.", "Together these used 8.0 vCPU-minutes."]}}